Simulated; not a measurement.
{"formula": "SrZrSi2O7", "space_group": "C2", "property": "elastic stiffness", "method": {"name": "r²SCAN, from the stresses under strains of about 1% with the atoms relaxed, at 0 K", "program": "dft", "known_error": "In our tests of r²SCAN on semiconductors and insulators without moments, the bulk modulus was typically 6% from the measured one (167 crystals), and the shear modulus 4%, mostly too high (57)."}, "notes": ["The constants are the independent ones, in Voigt's notation, with x along a and y in the plane of a and b.", "The first three moduli are a polycrystal's, as Hill's means of Reuss's and Voigt's bounds, and they give the sound speeds and the Debye temperature. The hydrostatic bulk modulus is a single crystal's, in the limit of zero pressure. The minimum conductivity is Cahill's estimate of what vibrations alone would carry in the same solid fully disordered, at high temperature, and isn't the crystal's.", "An elastically stable crystal can still have unstable vibrations.", "The remaining notes are on the crystal's structure and ground state.", "The gap in r²SCAN is typically 20 to 30% too narrow, by our tests."], "caution": "The crystal's structure or ground state is in some doubt; see the notes after the results.", "structure": {"cell": {"a": 7.035, "b": 8.757, "c": 4.685, "beta": 100.1}, "sites": [["Sr", "2a", 0, 0, 0], ["Zr", "2a", 0, 0.5996, 0], ["Si", "4c", 0.2095, 0.2761, 0.4257], ["O", "2b", 0, 0.2129, 0.5], ["O", "4c", 0.1364, 0.7808, 0.277], ["O", "4c", 0.1757, 0.4363, 0.2463], ["O", "4c", 0.223, 0.644, 0.7803]], "relaxed_in": "r²SCAN", "starting_structure": "a calculated one from the Alexandria database"}, "values": {"bulk_modulus_GPa": 141, "shear_modulus_GPa": 64.2, "young_modulus_GPa": 167, "poisson_ratio": 0.3, "elastically_stable": true, "elastic_constants_GPa": {"C11": 287, "C12": 86.7, "C13": 103, "C22": 190, "C23": 119, "C33": 212, "C44": 85.3, "C55": 92.3, "C66": 52.2, "C15": -12.2, "C25": 44.7, "C35": 20.7, "C46": 24.0}, "density_g_per_cm3": 4.06, "hydrostatic_bulk_modulus_GPa": 136, "bulk_modulus_bounds_GPa": [136, 145], "shear_modulus_bounds_GPa": [57.1, 71.3], "universal_anisotropy_index": 1.3, "bulk_over_shear_modulus": 2.19, "young_moduli_along_x_y_z_GPa": [219, 105, 127], "linear_compressibilities_along_x_y_z_per_TPa": [1.51, 3.77, 2.06], "longitudinal_sound_speed_km_per_s": 7.47, "transverse_sound_speed_km_per_s": 3.98, "mean_sound_speed_km_per_s": 4.45, "debye_temperature_K": 564, "minimum_lattice_thermal_conductivity_W_per_m_K": 1.6}, "ground_state": {"method": "r²SCAN", "program": "dft", "energy_above_hull_meV_per_atom": 30, "magnetic_order": "none"}, "notes_on_the_results": {"notes": ["The remaining notes are on the crystal's structure and ground state.", "Another structure of this formula, a measured one (COD 2009819) in space group P2_1/c, lies 21 meV per atom below the crystal."]}, "run_times": {"this_property": ["r²SCAN relaxation in a fixed cell for the elastic constants, 9 runs (11 atoms, 144 k-points): from 10 s (5 steps) to 19 s (6 steps) on 16 vCPUs, summing to 2.1 min."]}}